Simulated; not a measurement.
{"property": "charge levels of a point defect", "host": "wurtzite ZnO", "formula": "ZnO", "space_group": "P6_3mc", "defect": "S on a site of O", "symbol": "S_O", "method": "The defects' values and the gaps are calculated by DFT, and not measured. The main ones are the hybrid HSE06's, with PBE0's and r²SCAN's beside them where those were obtained. The program is the DFT code, a plane-wave PAW code, at 420 eV, with one mean-value k-point in each supercell. In every functional the cell is held at r²SCAN's lattice, and the host's sites and the distances between them are r²SCAN's. At each charge r²SCAN relaxed many starts in the small cell (sites, bonds made or broken, spins and random moves), and the best of those in the main cell. HSE06 then relaxed the best few at the charges that might be stable, with further starts where a carrier might settle on one atom. PBE0, whose gap is wider, relaxed HSE06's lowest states again. Charged cells have Kumagai and Oba's correction (Phys. Rev. B 89, 195205), by our own code, with the static permittivity. Band edges are the perfect crystal's in the same functional, a hybrid's from a coarse mesh plus r²SCAN's change to a fine one, and they aren't shifted to the measured gap. As a check of the size, r²SCAN's lowest structures were relaxed again in the large cell. There is no spin–orbit coupling, dispersion term or vibrational energy. Each run's spin is collinear and fixed. Open shells with no net spin were tried only on dangling bonds in a covalent crystal, or where some moments had turned over by themselves. Holes on separate anions were mostly tried only with parallel spins, so their net spin is undecided.", "known_error": "Against 60 measured levels of pairs, most of them in Si and none a deep one in an oxide, this method's HSE06 missed by 0.09 eV on average and by at most 0.42, so close levels or spins may be in the wrong order, and 14 of the 60 came out metastable or at or beyond a band's edge. Against 18 measured binding energies HSE06 missed by 0.21 eV on average and by at most 0.74, nearly always binding too strongly. Other functionals' values weren't checked against measurements. Levels in wide-gap oxides and nitrides are probably less sure, since they move with the share of exact exchange. The large cell moved about 95% of r²SCAN's levels and bindings by 0.09 eV or less, though it tends to move a layered host's further. Searching 61 defects again, with three times the random moves, found a lower state in HSE06 for 5 of them, by 0.2 to 0.5 eV, and at 7 of 183 stable charges.", "definitions": "Each charge has the lowest sites, shape and spin that were found for it, so a level may join states on unlike sites. Levels are thermodynamic. Stable charges, structures and unlabelled values are HSE06's. A level at or just beyond an edge is of a localised state, and may lie inside the real gap, above all where HSE06's is too narrow. Another functional's values are for the same charges, from its own valence band, and may lie outside its own gap. They're left out where no such state was obtained in it, or its lowest isn't counted. A state isn't counted if a carrier has over 30% of its weight spread on the far half of the atoms, so shallow, hydrogen-like levels are missing, and such a donor or acceptor shows as charged across the gap. Nor is one in which the host breaks down at an extreme charge, by joining its anions with more holes than the parts bring or by further atoms leaving their sites, though most that have a milder charge's shape do count, as do most pairs with v_O at +2. Such states weren't searched in full. A state's energy is its cell's less the perfect cell's, with its electrons exchanged at the valence band's top and no reservoir for its atoms. Its nearest atoms are in Å from its middle. An atom's moment is the spin in its share of the cell, which can be a neighbour's dangling bond's. A small v is a vacancy.", "notes_with_values_in_HSE06_unless_they_name_another_method": ["Some of these results are doubtful; see the notes after them."], "band_gap_eV": {"HSE06": 2.53, "PBE0": 3.21, "r2SCAN": 1.24}, "stable_charges_in_HSE06": [2, 0], "charge_transition_levels": [{"transition": "(+2/0)", "above_valence_band_eV": {"HSE06": 0.08, "PBE0": 0.45}, "below_conduction_band_in_HSE06_eV": 2.45}], "levels_of_metastable_charges_between": [{"transition": "(+2/+1)", "above_valence_band_eV": {"HSE06": 0.19, "PBE0": 0.58}, "below_conduction_band_in_HSE06_eV": 2.34}], "states": [{"method": "HSE06", "charge": 2, "stable_for_fermi_levels_eV": [0.0, 0.08], "net_spin_μB": 0, "structure": "One O lies between the sites, with 1 S at 1.72 Å and 3 Zn at 1.99 to 2.25 Å. One S lies 0.50 Å from a 4-fold site of O, with 1 O at 1.72 Å and 4 Zn at 2.28 to 2.61 Å. A 4-fold site of O is empty, 1.01 Å from the O and 2.72 Å from the S. Those two atoms are 1.72 Å apart. Of the host's other atoms, these have drawn together: Zn–O from 3.23 to 2.20 Å.", "energy_eV": {"HSE06": -335.904}, "of_which_Kumagai_Oba_correction_eV": 0.824, "nearest_atoms": ["O -0.13 -0.08 -0.18", "S 0.71 0.42 1.23", "Zn 1.30 0.75 -1.30", "Zn -2.23 0.67 -0.26", "Zn -0.54 -2.28 -0.26", "Zn -0.94 -0.55 2.46", "Zn 2.76 -0.49 2.15", "Zn 0.96 2.66 2.16", "Zn -0.58 -0.34 -3.58"], "next_state_found": {"method": "HSE06", "higher_by_eV": {"HSE06": 0.12}, "net_spin_μB": 0, "structure": "One S lies 0.67 Å from a 4-fold site of O, with 1 O at 1.71 Å and 3 Zn at 2.30 to 2.33 Å. Of the host's other atoms, these have drawn apart: Zn–O from 1.97 to 3.25 Å."}}, {"method": "HSE06", "charge": 1, "stable_for_fermi_levels_eV": null, "net_spin_μB": 1, "structure": "One S lies on a 4-fold site of O, with 4 Zn at 2.28 to 2.34 Å. Its largest moments, in μB, are 0.43 on S.", "energy_eV": {"HSE06": -335.713}, "of_which_Kumagai_Oba_correction_eV": 0.249}, {"method": "HSE06", "charge": 0, "stable_for_fermi_levels_eV": [0.08, 2.53], "net_spin_μB": 0, "structure": "One S lies on a 4-fold site of O, with 4 Zn at 2.24 to 2.26 Å.", "energy_eV": {"HSE06": -335.74}, "of_which_Kumagai_Oba_correction_eV": 0, "nearest_atoms": ["S 0.00 0.00 0.00", "Zn -1.83 -1.07 0.74", "Zn 1.83 -1.07 0.74", "Zn 0.00 2.12 0.74", "Zn 0.00 0.00 -2.26"]}], "search": {"charges_tried": [-2, -1, 0, 1, 2, 3, 4], "r2SCAN_relaxations_in_the_small_cell": 285, "r2SCAN_relaxations_in_the_main_cell": 18, "HSE06_relaxations": 10}, "host_crystal": {"lattice": "relaxed in r²SCAN", "primitive_cell_Å": ["3.2351 0.0000 0.0000", "-1.6176 2.8017 0.0000", "0.0000 0.0000 5.2112"], "atoms_Å": ["Zn 0.0000 1.8678 5.2096", "Zn 1.6176 0.9339 2.6040", "O 0.0000 1.8678 1.9767", "O 1.6176 0.9339 4.5823"], "static_permittivity_in_r2SCAN_xx_yy_zz": [8.8, 8.8, 9.7], "supercells": {"small": {"atoms": 72, "nearest_image_Å": 10}, "main": {"atoms": 140, "nearest_image_Å": 12.4, "matrix": [[2, 4, -1], [1, -3, -1], [-4, -3, -1]], "k_point": [0.23, -0.23, 0.25]}, "large": {"atoms": 280, "nearest_image_Å": 16}}}, "notes_on_the_results": {"notes_with_values_in_HSE06_unless_they_name_another_method": ["S_O(+2) has more of the host's atoms off their sites than at 0, so its further carriers may be held by the rearranged host as much as by the defect."]}, "run_times": ["search of many r²SCAN relaxations, four at a time, in the small cell, 7 runs (72 atoms): 266 to 1,258 s each on 16 vCPUs (AMD EPYC).", "r²SCAN relaxation, in the main cell, 19 runs: 40 to 233 s each on 8 vCPUs (AMD EPYC, Intel Xeon).", "HSE06 band edges, in the primitive cell (4 atoms): 8 s on 32 vCPUs (AMD EPYC).", "r²SCAN band edges, in the primitive cell, 2 runs (4 atoms): 5 to 10 s each on 32 vCPUs (AMD EPYC).", "HSE06 relaxation, in the main cell, 11 runs: 5 to 29 s each on one H100.", "r²SCAN relaxation, in the large cell: 57 s on 32 vCPUs (AMD EPYC).", "r²SCAN relaxation, in the large cell, 2 runs: 5 to 7 s each on one H100.", "PBE0 relaxation, in the main cell, 4 runs: 5 to 16 s each on one H100.", "PBE0 band edges, in the primitive cell (4 atoms): 7 s on 32 vCPUs (AMD EPYC)."]}